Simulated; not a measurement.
{"fragment": "BNB", "formula": "B2N", "face": "Mo(321)", "about": "Part of a survey of atoms and small clusters of C, B, Si and P, some with N or O, which a precursor or co-reactant might leave in the thermal atomic layer deposition of Mo on itself. The slab was cut from the crystal at rev-vdW-DF2's lattice (a = 3.149 Å), and is 8.2 Å thick, with its lowest 45% of atoms held. It has narrow (110) terraces, between close-packed steps. In rev-vdW-DF2's tests of this slab with Cl, CO and an adatom, a finer k-mesh than the energies' moved an energy of adsorption by up to 0.02 eV (0.9%), a wider cell (where the site was the same) by 0.010 eV (0.5%), and more held layers by 0.007 eV (0.4%), where the percentages are of those energies' mean size.", "method": "Plane-wave PAW DFT. rev-vdW-DF2 made the structures and vibrations, from starts that learned potentials proposed, and r²SCAN+rVV10, optB88-vdW and RPBE are single points on those structures. optB88-vdW is close kin to rev-vdW-DF2, so their agreement shows little, and RPBE has no dispersion, so it binds large fragments too weakly. A star marks what is adsorbed. Each fragment is alone in its cell on a clean face, where a film that grows is crowded and rough. Energies are electronic, with no zero-point energy unless they say so. The slab is Mo66, with its lowest 30 atoms held, in a cell of 1.11 nm² by 22.5 Å, with a dipole correction. Its k-mesh is 2×2 shifted for structures and 3×3 for energies, which are extrapolated from a Gaussian smearing of 0.2 eV. Each energy had a search for lower electronic states. rev-vdW-DF2's also tested for a magnet, and the other methods have spin only where it found one. Free molecules and solids were relaxed in rev-vdW-DF2 too, in cells and meshes of their own, and each method has one cutoff for them and the slab. Atoms count as bonded within 1.22 times the sum of their covalent radii plus 0.1 Å, and hollows of different stacking aren't told apart. Wavenumbers are with the slab held still, so by the reduced mass the stretch of a bond to one of its atoms is too low, by up to about half where that atom is much the lighter.", "search": "The learned potential PET-MAD relaxed 112 starts, which were made by docking it at random sites. It then tried 64 changes to the lowest. Another learned potential relaxed 144 more starts. DFT relaxed 4 of the proposed structures.", "known_errors": ["Against 9 binding energies of H, O and small molecules on Ru, Rh and Ir, derived from measurements, the mean absolute error was 0.33 eV (29% of the mean size) in rev-vdW-DF2, 0.49 (43%) in r²SCAN+rVV10, 0.33 (29%) in optB88-vdW and 0.29 (25%) in RPBE. In rev-vdW-DF2, all of them were too strong. RPBE's error is mostly that of NH₃ and two alkanes, which it binds too weakly or not at all. In rev-vdW-DF2, 7 differences between them of over 0.2 eV (0.61 on average) were 25% off, and 100% had the right sign. So rev-vdW-DF2 missed our pass mark (0.2 eV and 25%, with differences under 50% off and 85% right in sign). Trends between faces are barely tested. No measured case had a halogen, a precursor or a large ligand, or was on Mo or a compound.", "No measured case had B, Si, P, a bare cluster or a C–C scission, and the error in an energy of formation grows with each atom.", "A random 75 early fragments were searched again, about three times as hard and from another seed. In rev-vdW-DF2 that found a state over 0.1 eV lower (3% of a mean formation energy) in 6 of them, by at most 0.8 eV. The larger ones among them had had about 50 to 65 starts on PET-MAD, where later ones have 112."], "first_starts_that_became_something_else_on_PET-MAD": {"cyclo[BBN]*": 10}, "formation_energy_eV": {"reaction": "2 BH3(g) + NH3(g) → BNB* + 4.5 H2(g)", "rev-vdW-DF2": -3.59, "r²SCAN+rVV10": -3.66, "optB88-vdW": -3.26, "RPBE": -2.61, "range": "1.05 eV, 32% of their mean size (0.40 eV without RPBE)", "signs": "agree"}, "in_rev-vdW-DF2": {"bonded": "B to 4 Mo (×2); N to 3 Mo", "bonds_to_the_slab_Å": {"B1–Mo(s)": [2.19, 2.28, 2.4, 2.49], "N2–Mo(s)": [2.17, 2.29, 2.4], "B3–Mo(s)": [2.24, 2.32, 2.32, 2.37]}, "own_bonds_Å": {"B1–N2": 1.46, "N2–B3": 1.5}, "bader_charge_e": -1.56, "bader_charges_e": {"B1": 0.26, "N2": -1.97, "B3": 0.15}, "work_function_eV": {"clean": 4.45, "with_it": 4.55}, "d_band_centre_of_the_bonded_atoms_when_clean_eV": -0.2, "largest_move_of_a_slab_atom_Å": 0.16, "wavenumbers_cm-1": "184 240 371 376 402 466 495 853 1005", "poses_and_their_eV_above_it_on_the_structures_mesh": [["B to 4 Mo (×2); N to 2 Mo", 0.0], ["B to 4 Mo (×2); N to 3 Mo", 0.0], ["B to 4 Mo; N to 2 Mo; B to 3 Mo", 0.01]], "structure_Å": "B1 0.00 0.00 0.29; N2 -1.40 0.16 0.67; B3 -2.01 1.47 0.28; Mo(s) 0.81 -1.49 -1.41; Mo(s) -1.22 0.38 -1.60; Mo(s) 1.70 0.96 -0.69; Mo(s) -1.24 -2.15 0.02; Mo(s) -3.41 -0.35 0.04; Mo(s) -3.25 2.29 -1.40; Mo(s) -0.30 2.81 -0.66"}, "run_times": ["a search for a fragment's poses with the learned potential PET-MAD (69 atoms): 450 s on 16 vCPUs (Intel Xeon).", "relaxations with a learned potential, and not DFT (69 atoms): 14 s on one shared H100.", "rev-vdW-DF2 relaxation of a slab, 5 runs (66 to 69 atoms): 29 to 127 s each on 16 vCPUs (AMD EPYC).", "rev-vdW-DF2 single point on a slab, with a search for lower electronic states, 4 runs (66 to 69 atoms): 15 to 473 s each on 16 vCPUs (AMD EPYC, Intel Xeon).", "r²SCAN+rVV10 single point on a slab, with a search for lower electronic states, 2 runs (66 to 69 atoms): 109 to 122 s each on 16 vCPUs (AMD EPYC).", "optB88-vdW single point on a slab, with a search for lower electronic states, 2 runs (66 to 69 atoms): 31 to 51 s each on 16 vCPUs (AMD EPYC).", "RPBE single point on a slab, with a search for lower electronic states, 2 runs (66 to 69 atoms): 29 to 48 s each on 16 vCPUs (AMD EPYC, Intel Xeon).", "rev-vdW-DF2 force constants of an adsorbate by finite differences in the DFT code (69 atoms): 444 s on 16 vCPUs (Intel Xeon)."]}